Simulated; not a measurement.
{"formula": "PdAu8Zn2", "space_group": "C2/m", "property": "relaxed structure and formation energy", "method": {"name": "r²SCAN", "program": "dft", "known_error": "On alloys and other crystals with few anions or none in our tests, it missed measured formation enthalpies by 0.05 eV per atom and volumes by 1.5% on average. Its competing phases and elements may have used any of our builds. Put on one zero, their energies agreed within 0.13 meV per atom in nine of ten, but about one magnetic run in fifty ended in another state."}, "notes": ["A learned potential took the relaxation's first steps, and DFT finished it. No distortion of lower symmetry was looked for, except any that an order of spins or orbitals brings, so the crystal may be unstable against one.", "The values with spin–orbit coupling rest on a further run, with no atom moved. All the others leave it out.", "The hull is built from a list of measured and predicted phases of these elements, in the same method. Most of those were relaxed by a learned potential and then loosely by DFT, which in a few left the potential's cell as it was.", "In our tests the cohesive energies of 22 transition metals missed by 0.4 eV per atom on average, and a compound carries its elements' errors in proportion.", "The states at the Fermi level are averaged over about 0.1 eV.", "A label such as Au1 counts that element's sites, in the structure's order.", "The formation energy is relative to fcc Pd (ferromagnetic in r²SCAN, unlike the real metal; the moments lower that metal by about 10 meV per Pd atom), fcc Au and hcp Zn.", "Our list of phases has no other structure of this formula, so none was compared."], "structure": {"cell": {"a": 14.418, "b": 4.071, "c": 6.545, "beta": 107.85}, "sites": [["Pd", "2a", 0, 0, 0], ["Au", "4i", 0.1012, 0, 0.4613], ["Au", "4i", 0.1794, 0, 0.9176], ["Au", "4i", 0.3545, 0, 0.7935], ["Au", "4i", 0.4563, 0, 0.27], ["Zn", "4i", 0.2768, 0, 0.3479]], "relaxed_in": "r²SCAN", "before_relaxation": {"source": "a calculated one from the Alexandria database", "space_group": "C2/m", "cell": {"a": 14.536, "b": 4.109, "c": 6.653, "beta": 108.07}, "sites": [["Pd", "2a", 0, 0, 0], ["Au", "4i", 0.1013, 0, 0.4599], ["Au", "4i", 0.1793, 0, 0.9153], ["Au", "4i", 0.3558, 0, 0.7975], ["Au", "4i", 0.4563, 0, 0.2709], ["Zn", "4i", 0.2762, 0, 0.3473]]}}, "values": {"formation_energy_eV_per_atom": -0.132, "energy_above_hull_meV_per_atom": 36, "cohesive_energy_eV_per_atom": 3.26, "band_gap_eV": 0.0, "states_at_fermi_level_per_eV_per_atom": 0.3, "unenhanced_sommerfeld_coefficient_mJ_per_K2_per_mol_of_atoms": 0.7, "density_g_per_cm3": 16.46, "volume_Å3_per_atom": 16.62, "magnetic_order": "none", "formation_energy_with_spin_orbit_eV_per_atom": -0.137, "band_gap_with_spin_orbit_eV": 0.0, "states_at_fermi_level_with_spin_orbit_per_eV_per_atom": 0.31, "dimensions_of_bonding": 3, "is_polar": false, "nearest_neighbours_Å": {"Au–Zn": 2.73, "Pd–Au": 2.8}, "neighbours": {"Pd": "12 Au at 2.80 to 2.94 Å [cuboctahedron]", "Au1": "3 Zn (2 at 2.73 and 1 at 2.85 Å), 8 Au at 2.83 to 3.11 Å and 1 Pd at 2.92 Å [cuboctahedron]", "Au2": "3 Zn (1 at 2.73 and 2 at 2.87 Å), 1 Pd at 2.80 Å and 8 Au at 2.83 to 2.92 Å [cuboctahedron]", "Au3": "3 Zn (2 at 2.74 and 1 at 2.79 Å), 7 Au at 2.83 to 3.01 Å and 2 Pd at 2.94 Å [cuboctahedron]", "Au4": "1 Zn at 2.79 Å, 9 Au at 2.83 to 3.01 Å and 2 Pd at 2.89 Å [cuboctahedron]", "Zn": "10 Au at 2.73 to 2.87 Å and 2 Zn at 3.11 Å [cuboctahedron]"}, "shortest_distances_of_other_pairs_Å": {"Pd–Zn": 3.94}, "lowest_mixture_of_other_formulas": [{"formula": "Au3Zn", "space_group": "Cmce", "share_of_atoms": 0.364, "formation_energy_eV_per_atom": -0.149, "structure_is_from": "the Materials Project"}, {"formula": "PdAu2Zn", "space_group": "P4/mmm", "share_of_atoms": 0.364, "formation_energy_eV_per_atom": -0.312, "structure_is_from": "Alexandria"}, {"formula": "Au", "share_of_atoms": 0.273}], "energy_above_that_mixture_meV_per_atom": 36}, "notes_on_the_results": {"notes": ["No lower state came from starting with parallel or opposed spins."]}, "run_times": {"relaxation_and_ground_state": ["The learned potential PET-MAD, first guess at the structure, which DFT may not use (11 atoms): 10 s on 4 vCPUs (Intel Xeon).", "r²SCAN single point, 5 runs (11 atoms): from 17 s (192 k-points, light settings) to 37 s (60 k-points, spin-polarised) on 4 vCPUs (Intel Xeon), summing to 1.8 min.", "r²SCAN single point, 8 runs: from 6 s (11 atoms, 200 k-points, spin-polarised, light settings) to 57 s (22 atoms, 100 k-points, spin-polarised, light settings) on 16 vCPUs, summing to 3.1 min.", "r²SCAN relaxation, 2 runs (11 atoms): 38 s (225 k-points, 7 steps) and 48 s (540 k-points, 6 steps) on 16 vCPUs (Intel Xeon).", "r²SCAN single point with band energies (11 atoms, 240 k-points, bands at 366 k-points): 28 s on 16 vCPUs (Intel Xeon).", "r²SCAN single point with density of states (11 atoms, 135 k-points, 1,080-point k-mesh for the density of states): 16 s on 16 vCPUs (Intel Xeon).", "r²SCAN+SOC single point with density of states (11 atoms, 135 k-points, 1,080-point k-mesh for the density of states): 1.9 min on 16 vCPUs (Intel Xeon).", "Together these used 2.0 vCPU-hours."]}}